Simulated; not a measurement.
{"formula": "NaTcRhP2", "space_group": "I-4m2", "property": "orbital make-up of the electronic states", "method": {"name": "r²SCAN, with Löwdin's projections of the states", "program": "our DFT code", "known_error": "In our tests on 61 crystals, our DFT code and VASP agreed within 0.05 eV on a centre and 1 point on a share nine times in ten, but another choice of orbitals often changes a share by 10 to 60% of itself, and typically moves a centre by 0.1 eV, or by 0.3 for an early metal's d and 0.7 for a metal's p."}, "notes": ["Our DFT code projects the states on free atoms' orbitals, made orthogonal by Löwdin's method, and our own script averages over energy, so counts and shares are approximate.", "A shell's centre is the mean energy of the middle 80% of its filled states, over all its element's atoms, and its marks are the means around their 10% and 90% points. Its count includes its share of the bonds, so a formally empty shell has one too.", "Energies are from the Fermi level, and states are counted down to −12 eV, or −17 for P 3p. A shell may have gaps between its marks, so its centre is a mean and needn't be a level. Weight in a distant band can pull a mark far out, and the centre too.", "Densities of states are of both spins, and are converged to about 5%, except beside narrow peaks and in dips. Those at the Fermi level are averaged over about 0.1 eV, so beside a steep edge they take in its tail.", "The rest of the states lies in shells that aren't named, such as most elements' outer s, or in no orbital, as between the atoms. Most metals' empty p shells aren't projected on, so their neighbours' counts and shares take in part of that weight."], "structure": {"cell": {"a": 4.052, "c": 9.553}, "sites": [["Na", "2a", 0, 0, 0], ["Tc", "2c", 0, 0.5, 0.25], ["Rh", "2d", 0, 0.5, 0.75], ["P", "4e", 0, 0, 0.3713]], "relaxed_in": "r²SCAN", "starting_structure": "a calculated one from the Alexandria database"}, "values": {"filled_shells": {"Tc 4d": {"electrons_per_atom": 6.4, "centre_eV": -2.69, "lower_mark_eV": -5.8, "upper_mark_eV": -0.7}, "Rh 4d": {"electrons_per_atom": 8.3, "centre_eV": -3.46, "lower_mark_eV": -5.9, "upper_mark_eV": -1.4}, "P 3p": {"electrons_per_atom": 3.5, "centre_eV": -4.93, "lower_mark_eV": -6.9, "upper_mark_eV": -2.2}}, "states_at_the_fermi_level_per_eV_per_atom": 0.54, "mean_states_per_eV_per_atom_in_ranges_from_the_fermi_level": {"−1.5 to 0 eV": 0.52, "−0.3 to 0 eV": 0.47, "0 to 0.3 eV": 0.45, "0 to 1.5 eV": 0.4}, "shares_at_the_fermi_level_percent": {"Tc 4d": 45, "P 3p": 18, "Rh 4d": 16, "the rest": 21}, "states_at_the_fermi_level_per_eV_per_atom_of_its_element": {"Tc 4d": 1.2, "Rh 4d": 0.43, "P 3p": 0.25}}, "ground_state": {"method": "r²SCAN", "program": "our DFT code", "energy_above_hull_meV_per_atom": 0, "magnetic_order": "none"}, "notes_on_the_results": {"notes": ["Within 1.5 eV of the Fermi level the density of states, per eV and atom and averaged over about 0.1 eV, is highest (0.95) at −1.30 eV. It stays above half of that from −1.48 to −0.93 eV. Within 1.5 eV of the Fermi level it is lowest (0.21) at −0.55 eV."]}, "run_times": {"this_property": ["Our DFT code, r²SCAN single point with density of states (5 atoms, 10×10×10 k-mesh, 18×18×18 k-mesh for the density of states): 72 s on 4 vCPUs (Intel Xeon)."]}}